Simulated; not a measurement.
{"formula": "BaSr(CN2)I2", "space_group": "Cm", "property": "band gap", "method": {"name": "HSE06, without phonons or spin–orbit coupling, but for the values that name the coupling", "program": "dft"}, "notes": ["The change that spin–orbit coupling makes to the gap is from HSE06 made self-consistent with it.", "Coordinates of k are in the reciprocal axes of the conventional cell."], "structure": {"cell": {"a": 10.506, "b": 4.608, "c": 8.066, "beta": 95.81}, "sites": [["Ba", "2a", 0, 0, 0], ["Sr", "2a", 0.3539, 0, 0.6161], ["C", "2a", 0.6725, 0, 0.7977], ["N", "2a", 0.5619, 0, 0.8364], ["N", "2a", 0.783, 0, 0.7584], ["I", "2a", 0.0455, 0, 0.474], ["I", "2a", 0.3087, 0, 0.1688]], "relaxed_in": "r²SCAN+rVV10", "starting_structure": "a calculated one from the Open Quantum Materials Database"}, "values": {"band_gap_eV": 4.7, "gap_type": "indirect", "valence_top_at": "zone-boundary point k = (1, 0, −0.5)", "conduction_bottom_at": "zone-boundary point k = (1, 0, 0)", "least_direct_gap_eV": 4.91, "least_direct_gap_at": "zone-boundary point k = (1, 0, 0)", "band_gap_with_spin_orbit_eV": 4.65, "least_direct_gap_with_spin_orbit_eV": 4.78}, "ground_state": {"method": "r²SCAN+rVV10", "program": "dft", "energy_above_hull_meV_per_atom": 48, "band_gap_eV": 4.0, "band_gap_with_spin_orbit_eV": 3.96, "magnetic_order": "none"}, "notes_on_the_results": {"on_the_method": {"known_error": "In our tests on ten ionic halides to which it gave 4 to 6 eV, HSE06 was 1.1 to 2.6 eV narrower than the measured band gap."}}, "run_times": {"this_property": ["HSE06 single point with band energies, 2 runs (7 atoms): 8 s (24 k-points, bands at 1 k-point) and 26 s (30 k-points, bands at 7 k-points) on 16 vCPUs (Intel Xeon).", "HSE06+SOC single point with band energies (7 atoms, 24 k-points, bands at 1 k-point): 75 s on 16 vCPUs (Intel Xeon).", "Together these used 29 vCPU-minutes."]}}